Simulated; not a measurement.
{"formula": "La4SeS3", "space_group": "Pm-3m", "property": "band gap", "method": {"name": "HSE06, without phonons or spin–orbit coupling", "program": "dft", "known_error": "In our tests HSE06 closed several narrow gaps, of up to 0.3 eV, and an optical one of 0.75 eV. A zero can also be false where the real crystal has a lower symmetry."}, "notes": ["The calculation keeps the crystal's symmetry, so it could miss a gap that needs orbitals or charges to order, or atoms to pair."], "caution": "The crystal's structure or ground state is in some doubt; see the notes after the results.", "values": {"band_gap_eV": 0.0}, "structure": {"cell": {"a": 5.925}, "sites": [["La", "1a", 0, 0, 0], ["La", "3c", 0, 0.5, 0.5], ["Se", "1b", 0.5, 0.5, 0.5], ["S", "3d", 0.5, 0, 0]], "relaxed_in": "r²SCAN+rVV10", "starting_structure": "a calculated one from the Alexandria database"}, "ground_state": {"method": "r²SCAN+rVV10", "program": "dft", "energy_above_hull_meV_per_atom": 17, "band_gap_eV": 0.0, "magnetic_order": "none"}, "notes_on_the_results": {"notes": ["The remaining notes are on the crystal's structure and ground state.", "Another structure of this formula, one from Alexandria in space group Cmmm, lies 13 meV per atom below the crystal."]}, "run_times": {"this_property": ["HSE06 single point with band energies (8 atoms, 5×5×5 k-mesh, bands at 4 k-points): 30 s on 16 vCPUs (AMD EPYC)."]}}